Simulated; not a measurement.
{"formula": "Ba2PtNpO6", "space_group": "C2/m", "property": "band gap", "method": {"name": "HSE06, without phonons or spin–orbit coupling", "program": "dft", "known_error": "We have no test on such magnets, and in our tests on four magnetic dioxides of actinides HSE06 missed the measured gap by 0.3 eV on average."}, "notes": ["Whether the gap is direct is judged in the zone of the magnetic cell, which is twice as large as the crystal's primitive cell and folds its bands.", "Spin–orbit coupling, which is left out, splits a partly filled f shell, and may change this gap markedly.", "The remaining notes are on the crystal's structure and ground state.", "A partly filled 5f shell has several states in r²SCAN, and a calculation can end in one that is up to 0.1 eV per atom above the lowest, with another gap and another ranking of the magnetic orders.", "The ground state's moments on neptunium are the spins alone, without the orbital moments that spin–orbit coupling brings. The real moments on neptunium, and their order, may be quite different, or they may vanish.", "r²SCAN puts the filled 5f levels of neptunium too high and the empty ones too low, so the real gap may be much wider than r²SCAN's, as it was by 1.5 to 2 eV in our tests of three dioxides.", "r²SCAN can choose the wrong magnetic order, or give one to a crystal that really has none."], "caution": "The crystal's structure or ground state is in some doubt; see the notes after the results.", "structure": {"cell": {"a": 11.337, "b": 5.736, "c": 5.464, "beta": 113.56}, "sites": [["Ba", "4i", 0.2348, 0, 0.7172], ["Pt", "2a", 0, 0, 0], ["Np", "2d", 0, 0.5, 0.5], ["O", "4i", 0.3192, 0, 0.2443], ["O", "8j", 0.0581, 0.2407, 0.2919]], "relaxed_in": "r²SCAN", "starting_structure": "a calculated one from the Alexandria database"}, "values": {"band_gap_eV": 2.06, "gap_type": "indirect", "least_direct_gap_eV": 2.25, "band_gap_with_spin_orbit_eV": null}, "ground_state": {"method": "r²SCAN", "program": "dft", "energy_above_hull_meV_per_atom": 36, "band_gap_eV": 0.92, "band_gap_with_spin_orbit_eV": 0.9, "magnetic_order": "antiferromagnetic", "kind_of_order_is_decided_in_this_method": false}, "notes_on_the_results": {"notes": ["HSE06 with spin–orbit coupling isn't set up here for magnets. The change that the coupling makes in r²SCAN would leave a gap of 2.04 eV, but what it does to this partly filled shell there needn't hold in HSE06.", "The remaining notes are on the crystal's structure and ground state.", "The magnetic order is undecided, since the lowest states are too close to rank with confidence.", "The gap depends on the order: in r²SCAN and on the same k-points, another state, with a net moment of 1.0 μB per formula unit, has a gap that is 0.12 eV narrower."]}, "run_times": {"this_property": ["HSE06 single point with band energies, 2 runs (20 atoms, 24 k-points, bands at 6 k-points, spin-polarised): 6.3 to 6.8 min each on 16 vCPUs (Intel Xeon).", "PBEsol+U single point, 2 runs (20 atoms, 8 k-points, spin-polarised): 13 to 24 s each on 4 vCPUs (Intel Xeon).", "PBEsol+U search for the lowest filling of the orbitals (20 atoms, 8 k-points, spin-polarised, light settings): 74 s on 4 vCPUs (Intel Xeon).", "Together these used 3.6 vCPU-hours."]}}